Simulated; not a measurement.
{"formula": "K2Mn3Br8", "space_group": "C2/m", "property": "refractive index and optical absorption", "method": {"name": "r²SCAN+U+rVV10 by independent particles, moved to HSE06's gap, without excitons, local fields, phonons or spin–orbit coupling", "program": "dft", "known_error": "We have no test on magnets, and in our tests on 54 other crystals with direct gaps over 1.2 eV, it missed the refractive index measured below the gap by 3% on average."}, "notes": ["In a magnet one shift for all transitions is crude, and those within an ion's own shell, which colour many such crystals, are missing.", "The onsets share the error of HSE06's gap. We have no test on such salts of divalent manganese, and in our tests on ten ionic halides without moments, to which it gave 4 to 6 eV, HSE06 was 1.1 to 2.6 eV narrower than the measured band gap.", "The remaining notes are on the crystal's structure and ground state.", "In our tests on five chlorides and bromides, the gap in r²SCAN with a U was up to 1.5 eV too narrow.", "r²SCAN+U+rVV10 can choose the wrong magnetic order, or give one to a crystal that really has none."], "structure": {"cell": {"a": 15.614, "b": 7.92, "c": 6.884, "beta": 107.55}, "sites": [["K", "4i", 0.2604, 0, 0.8324], ["Mn", "2a", 0, 0, 0], ["Mn", "4h", 0, 0.2603, 0.5], ["Br", "4i", 0.1009, 0, 0.4001], ["Br", "4i", 0.3907, 0, 0.5533], ["Br", "8j", 0.0986, 0.2371, 0.8933]], "relaxed_in": "r²SCAN+U+rVV10 (U = 1.7 eV on Mn)", "starting_structure": "a calculated one from the Alexandria database"}, "values": {"refractive_index_at_long_wavelengths": 1.79, "electronic_permittivity": 3.2, "refractive_index_at_589_nm": 1.83, "refractive_index_at_589_nm_by_polarisation": {"nearly perpendicular to the bc plane": 1.81, "at 4° from c": 1.83, "along b": 1.83}, "birefringence_at_long_wavelengths": 0.016, "birefringence_at_589_nm": 0.019, "abbe_number": 31, "onset_of_direct_absorption_at_1_per_μm_eV": 4.84, "onset_above_band_gap_eV": 0.3, "onset_of_direct_absorption_at_10_per_μm_eV": 5.53, "direct_absorption_at_589_nm_per_μm": 0, "efficiency_of_an_ideal_solar_cell_0.5_μm_thick_by_direct_absorption_percent": 0.0}, "ground_state": {"method": "r²SCAN+U+rVV10", "program": "dft", "energy_above_hull_meV_per_atom": 33, "magnetic_order": "antiferromagnetic"}, "notes_on_the_results": {"notes": ["Every transition is moved up by 0.68 eV, which makes the least direct gap 4.64 eV, as in HSE06. The band gap in HSE06 is 4.54 eV, and without phonons nothing is absorbed between the two.", "The transition across r²SCAN+U+rVV10's least direct gap is forbidden or nearly so: its Kane energy 2|p|²/m is under 0.01 eV. The first transition at that point whose mean Kane energy is 1 eV or more lies 0.63 eV higher.", "Some polarisation reaches 1 per μm at 4.80 eV, and at 5.07 eV all of them do, a spread of 0.27 eV. The first polarisation lies along b and the last at 42° from c, 88° apart. In between, the strongest absorption falls back to 1.3 per μm, at 4.96 eV.", "Up to 12 eV, the mean ε₂, smoothed by 0.1 eV, has a peak of 4.2 at 9.0 eV."]}, "run_times": {"this_property": ["HSE06 single point with band energies (26 atoms, 8 k-points, bands at 6 k-points, spin-polarised): 84 s on 32 vCPUs (Intel Xeon).", "r²SCAN+U+rVV10 single point with independent-particle optics (26 atoms, 64 k-points, 290 bands, k·p interpolation between the k-points, spin-polarised): 2.2 min on 16 vCPUs (AMD EPYC).", "r²SCAN+U+rVV10 single point with independent-particle optics (26 atoms, 64 k-points, 1 k-point for the optics, 97 empty bands, spin-polarised): 68 s on 16 vCPUs (AMD EPYC).", "Together these used 99 vCPU-minutes."]}}